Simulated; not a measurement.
{"formula": "MoO3", "space_group": "P4/nmm", "property": "orbital make-up of the electronic states", "method": {"name": "r²SCAN, with Löwdin's projections of the states", "program": "our DFT code", "known_error": "In our tests on 61 crystals, our DFT code and VASP agreed within 0.05 eV on a centre and 1 point on a share nine times in ten, but another choice of orbitals often changes a share by 10 to 60% of itself, and typically moves a centre by 0.1 eV, or by 0.3 for an early metal's d and 0.7 for a metal's p."}, "notes": ["Our DFT code projects the states on free atoms' orbitals, made orthogonal by Löwdin's method, and our own script averages over energy, so counts and shares are approximate.", "A shell's centre is the mean energy of the middle 80% of its filled states, over all its element's atoms, and its marks are the means around their 10% and 90% points. Its count includes its share of the bonds, so a formally empty shell has one too.", "What a shell has below the lowest energy that is counted, as in the 2s bands of N, O and F, is left out, so its count can be short.", "Energies are from the valence-band top, and states are counted down to −12 eV. A shell may have gaps between its marks, so its centre is a mean and needn't be a level. Weight in a distant band can pull a mark far out, and the centre too.", "The shares of the highest filled and the lowest empty state are means over any states that are degenerate with them. Those within 0.3 eV can differ, since a flatter band nearby can outweigh that state.", "The rest of the states lies in shells that aren't named, such as most elements' outer s, or in no orbital, as between the atoms. Most metals' empty p shells aren't projected on, so their neighbours' counts and shares take in part of that weight."], "caution": "The crystal's structure or ground state is in some doubt; see the notes after the results.", "values": {"filled_shells": {"Mo 4d": {"electrons_per_atom": 3.3, "centre_eV": -4.84, "lower_mark_eV": -6.6, "upper_mark_eV": -3.2}, "O 2p": {"electrons_per_atom": 4.7, "centre_eV": -3.1, "lower_mark_eV": -5.8, "upper_mark_eV": -1.1}}, "shares_within_0.3_eV_of_the_valence_band_top_percent": {"O 2p": 99}, "shares_within_0.3_eV_of_the_conduction_band_bottom_percent": {"Mo 4d": 90, "O 2p": 9, "the rest": 1}, "shares_of_the_highest_filled_state_percent": {"O 2p": 100}, "shares_of_the_lowest_empty_state_percent": {"Mo 4d": 100}}, "structure": {"origin_choice": 2, "cell": {"a": 5.25, "c": 4.126}, "sites": [["Mo", "2c", 0.25, 0.25, 0.0866], ["O", "2c", 0.25, 0.25, 0.4979], ["O", "4d", 0, 0, 0]], "relaxed_in": "r²SCAN", "starting_structure": "a calculated one from the Alexandria database"}, "ground_state": {"method": "r²SCAN", "program": "our DFT code", "energy_above_hull_meV_per_atom": 29, "magnetic_order": "none"}, "notes_on_the_results": {"notes": ["The remaining notes are on the crystal's structure and ground state.", "The crystal lies 29 meV per atom above another structure of this formula, one from the Materials Project in space group P2_1/c.", "In r²SCAN, a gap as narrow as this crystal's is often half the real one, or less."]}, "run_times": {"this_property": ["Our DFT code, r²SCAN single point with density of states (8 atoms, 252 k-points, 1,694-point k-mesh for the density of states): 7 s on 16 vCPUs (AMD EPYC)."]}}